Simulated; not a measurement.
{"formula": "PtP2S6", "space_group": "C2", "property": "one free layer's structure and bands, and the energy to peel it off the crystal", "method": {"name": "r²SCAN+rVV10, with HSE06 for the gap that is marked so", "program": "dft", "known_error": "In our tests its exfoliation energies lay within the wide scatter of measurements for three crystals and 35% under the one measurement for a fourth, the gaps of 11 monolayers were on average a fifth narrower than tunnelling spectra give on a substrate (which itself narrows them), and the ionisation energies of three dichalcogenides were within 0.15 eV of the usual values on a substrate, so that with the narrow gaps their affinities came out 0.4 to 0.6 eV too large, while wide-gap BN's ionisation energy was 1.5 eV too small. Those tests were all without HSE06."}, "notes": ["The layer's other figures leave out spin–orbit coupling.", "The shortest contact between the crystal's layers is S–S.", "The layer was relaxed with about 14 Å of vacuum between its images, keeping its symmetry, and wasn't tested for distortions or unstable vibrations. Its cell is converged to about 0.3% by its stress, with any steps made between relaxations in fixed cells.", "The space group and the ground state are the bulk crystal's, as are the sizes of the errors in the later notes, though their warnings about the method hold for the layer too.", "The remaining notes are on the crystal's structure and ground state.", "The gap in r²SCAN+rVV10 is typically 20 to 30% too narrow, by our tests."], "caution": "Some of these results are doubtful; see the notes after them.", "values": {"exfoliation_energy_meV_per_Å2": 17.3, "exfoliation_energy_meV_per_atom": 56, "layer_band_gap_eV": 1.5, "layer_gap_is_direct": false, "layer_least_direct_gap_eV": 1.66, "layer_valence_top_at": "K", "layer_conduction_bottom_at": "a point 0.6 of the way from Γ to K", "layer_band_gap_hse06_eV": 2.15, "layer_band_gap_with_spin_orbit_eV": 1.48, "layer_ionisation_energy_eV": 6.43, "layer_electron_affinity_eV": 4.93, "layer_magnetic_order": "none", "layer_thickness_between_outermost_nuclei_Å": 3.14, "layer_strain_when_freed_percent": 0.0, "layer_spacing_in_the_crystal_Å": 6.44, "shortest_contact_between_layers_Å": 3.77}, "structure": {"free_layer": {"layer_group_in_its_standard_setting": "p312", "cell": {"a": 5.783, "b": 5.783, "gamma": 120.0}, "columns": ["element", "x", "y", "height_Å"], "atoms": [["Pt", 0.3333, 0.6667, 0.0], ["P", 0.6667, 0.3333, -1.08], ["P", 0.6667, 0.3333, 1.08], ["S", 0.0152, 0.6659, -1.572], ["S", 0.3341, 0.3492, -1.572], ["S", 0.6508, 0.9848, -1.572], ["S", 0.0152, 0.3492, 1.572], ["S", 0.3341, 0.9848, 1.572], ["S", 0.6508, 0.6659, 1.572]], "relaxed_in": "r²SCAN+rVV10"}, "bulk_crystal": {"cell": {"a": 5.784, "b": 10.016, "c": 6.705, "beta": 106.22}, "sites": [["Pt", "2a", 0, 0, 0], ["P", "4c", 0.0548, 0.6667, 0.1679], ["S", "4c", 0.2378, 0.8411, 0.2447], ["S", "4c", 0.2372, 0.1596, 0.2427], ["S", "4c", 0.2398, -0.0002, 0.7568]], "relaxed_in": "r²SCAN+rVV10", "starting_structure": "a calculated one from the Alexandria database"}}, "ground_state": {"method": "r²SCAN+rVV10", "program": "dft", "energy_above_hull_meV_per_atom": 8, "magnetic_order": "none"}, "notes_on_the_results": {"notes": ["Where the edges lie is less sure than the gap, since other valleys may come close.", "In HSE06, by the DFT code, at the same positions and without spin–orbit coupling, the layer's gap is 2.15 eV, indirect by 0.13 eV. The crystal's gap in HSE06 is 1.91 eV.", "In the DFT code's r²SCAN+rVV10, the layer's gap is 1.48 eV with spin–orbit coupling and 1.50 eV without."]}, "run_times": {"this_property": ["r²SCAN+rVV10 single point, 10 runs (9 atoms): from 7 s to 13 s (both of those: 80 k-points) on 4 vCPUs (AMD EPYC), summing to 1.7 min.", "r²SCAN+rVV10 relaxation in a fixed cell, 2 runs (9 atoms, 16 k-points, cell with vacuum): 11 s (5 steps) and 14 s (4 steps) on 4 vCPUs (AMD EPYC).", "r²SCAN+rVV10 single point with band energies, 4 runs (9 atoms, 16 k-points, cell with vacuum): from 8 s (bands at 18 k-points) to 19 s (bands at 22 k-points) on 4 vCPUs (AMD EPYC), summing to 48 s.", "r²SCAN+rVV10 single point with band energies, 2 runs (9 atoms, 16 k-points, bands at 40 k-points, cell with vacuum): 8 to 11 s each on 16 vCPUs (AMD EPYC).", "HSE06 single point with band energies, 2 runs (9 atoms): 29 s (100 k-points, bands at 8 k-points) and 38 s (48 k-points, bands at 4 k-points) on 16 vCPUs (AMD EPYC).", "r²SCAN+rVV10+SOC single point with band energies (9 atoms, 12 k-points, bands at 14 k-points, cell with vacuum): 13 s on 16 vCPUs (AMD EPYC).", "Together these used 38 vCPU-minutes."]}}